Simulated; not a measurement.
{"formula": "ScHf3Ga12", "space_group": "P4mm", "property": "electric field gradients and quadrupole couplings", "method": {"name": "r²SCAN", "program": "dft", "known_error": "In our tests on 74 crystals, 83 quadrupole couplings of various elements lay typically 10% from the measured ones, and within 25% four times in five, though small ones can be far off."}, "notes": ["The gradients are for atoms at rest. Vzz is the tensor's principal value of largest size. A coupling is the size of eQVzz/h, for the isotope's tabulated quadrupole moment Q (Stone, IAEA, INDC(NDS)-0833, 2021). A site's number counts its element's sites in the structure's order.", "Spin–orbit coupling is left out, which can move the gradients at and beside Hf. In our tests it moved some heavy elements' by next to nothing, and Bi's in Bi₂Se₃ by over half."], "caution": "Some of these results are doubtful; see the notes after them.", "values": {"sites": {"Sc": {"Vzz_1e21_V_per_m2": 0.62, "asymmetry": 0.0, "isotope": "45Sc", "quadrupole_coupling_size_MHz": 3.3, "highest_NQR_line_MHz": 0.707}, "Hf1": {"Vzz_1e21_V_per_m2": -3.49, "asymmetry": 0.0, "isotope": "177Hf", "quadrupole_coupling_size_MHz": 285, "highest_NQR_line_MHz": 61.0}, "Hf2": {"Vzz_1e21_V_per_m2": -1.01, "asymmetry": 0.0, "isotope": "177Hf", "quadrupole_coupling_size_MHz": 82.1, "highest_NQR_line_MHz": 17.6}, "Hf3": {"Vzz_1e21_V_per_m2": -0.35, "asymmetry": 0.0, "isotope": "177Hf", "quadrupole_coupling_size_MHz": 28.3, "highest_NQR_line_MHz": 6.06}, "Ga1": {"Vzz_1e21_V_per_m2": 10.5, "asymmetry": 0.0, "Vzz_axis": "along c", "isotope": "69Ga", "quadrupole_coupling_size_MHz": 43.2, "highest_NQR_line_MHz": 21.6}, "Ga2": {"Vzz_1e21_V_per_m2": 11.0, "asymmetry": 0.0, "Vzz_axis": "along c", "isotope": "69Ga", "quadrupole_coupling_size_MHz": 45.3, "highest_NQR_line_MHz": 22.7}, "Ga3": {"Vzz_1e21_V_per_m2": 10.7, "asymmetry": 0.0, "Vzz_axis": "along c", "isotope": "69Ga", "quadrupole_coupling_size_MHz": 44.0, "highest_NQR_line_MHz": 22.0}, "Ga4": {"Vzz_1e21_V_per_m2": 7.97, "asymmetry": 0.0, "Vzz_axis": "along c", "isotope": "69Ga", "quadrupole_coupling_size_MHz": 32.9, "highest_NQR_line_MHz": 16.5}, "Ga5": {"Vzz_1e21_V_per_m2": 7.39, "asymmetry": 0.03, "Vzz_axis": "at right angles to c", "isotope": "69Ga", "quadrupole_coupling_size_MHz": 30.6, "highest_NQR_line_MHz": 15.3}, "Ga6": {"Vzz_1e21_V_per_m2": -2.22, "asymmetry": 0.18, "Vzz_axis": "along c", "isotope": "69Ga", "quadrupole_coupling_size_MHz": 9.19, "highest_NQR_line_MHz": 4.62}, "Ga7": {"Vzz_1e21_V_per_m2": 8.85, "asymmetry": 0.03, "Vzz_axis": "at right angles to c", "isotope": "69Ga", "quadrupole_coupling_size_MHz": 36.6, "highest_NQR_line_MHz": 18.3}, "Ga8": {"Vzz_1e21_V_per_m2": -1.65, "asymmetry": 0.55, "Vzz_axis": "along c", "isotope": "69Ga", "quadrupole_coupling_size_MHz": 6.84, "highest_NQR_line_MHz": 3.59}}}, "structure": {"cell": {"a": 3.936, "c": 17.323}, "sites": [["Sc", "1a", 0, 0, 0], ["Hf", "1a", 0, 0, 0.2383], ["Hf", "1b", 0.5, 0.5, 0.5004], ["Hf", "1b", 0.5, 0.5, 0.7357], ["Ga", "1a", 0, 0, 0.4958], ["Ga", "1a", 0, 0, 0.7463], ["Ga", "1b", 0.5, 0.5, 0.2409], ["Ga", "1b", 0.5, 0.5, 0.9978], ["Ga", "2c", 0.5, 0, 0.1186], ["Ga", "2c", 0.5, 0, 0.3685], ["Ga", "2c", 0.5, 0, 0.6188], ["Ga", "2c", 0.5, 0, 0.8695]], "relaxed_in": "r²SCAN", "starting_structure": "a calculated one from the Materials Project"}, "ground_state": {"method": "r²SCAN", "program": "dft", "energy_above_hull_meV_per_atom": 4, "magnetic_order": "none"}, "notes_on_the_results": {"notes": ["By Löwdin's projections, Ga1's p orbital along the axis of Vzz holds 0.53 electrons, and the two across it 0.76 each on average; Ga2's p orbital along the axis of Vzz holds 0.52 electrons, and the two across it 0.76 each on average; Ga3's p orbital along the axis of Vzz holds 0.53 electrons, and the two across it 0.75 each on average. These counts move charge from anions to cations, so they compare only between sites with like neighbours, and to about 0.03 electron. In our tests such counts followed large changes of a gradient, but not always those of about 10%.", "At Sc, Hf1, Hf2 and Hf3, a coarser mesh of k-points may change the gradient by up to a quarter, or by 0.04 × 10²¹ V/m² where it is small."]}, "run_times": {"this_property": ["r²SCAN single point with electric field gradients (16 atoms, 768 k-points): 32 s on 16 vCPUs (AMD EPYC).", "r²SCAN single point with electric field gradients (16 atoms, 324 k-points): 77 s on 4 vCPUs (AMD EPYC).", "r²SCAN single point (16 atoms, 324 k-points): 98 s on 4 vCPUs (AMD EPYC).", "Together these used 20 vCPU-minutes."]}}